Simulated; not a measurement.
{"material": "P6₃/mmc PdTe(10-10) on P-3m1 Sb₂Te(0001)", "family": "joints between two conductors", "design": {"substrate": "Sb2Te", "film": "PdTe", "fit": 1}, "method": "One abrupt interface between two stoichiometric slabs in vacuum, at 0 K, with the film strained to the substrate. Indices are on the axes of each space group's standard setting. Each crystal was relaxed beforehand in r²SCAN+rVV10 in VASP. The learned potential PET-MAD ranked its faces and endings, and with D3 chose the arrangement, and but for magnetic metals and some other magnets set the film's thinning and inner displacements and each slab's far face, which DFT holds as they are. r²SCAN+rVV10 in our DFT code (PAW, 480 eV, dipole correction) relaxed up to 6 Å on each side of the interface, and the same atoms of each slab alone, for up to three pairs of endings. The values are those of the pair with the highest work of separation less the cost of its two cuts, which is the potential's less what the bare slabs gain in DFT.", "check_against_measurements": {"summary": "The works were compared with published values for 30 pairs. The 6 pairs of solid elements, whose values rest on estimated surface energies, were 0.27 J/m² off (root mean square), but the 24 of a metal on a carbide, nitride or boride, mostly measured as liquid drops and then raised by 28% (the median by which the solid metals' calculated surface energies exceed their liquids' measured surface tensions), were 1.3 J/m² too high on average, and their differences hardly beat predicting none (1.15 against 1.26 J/m²). The work functions of 41 faces, nearly all of elements, were 0.31 eV off, and 0.11 eV too low on average. Works between other compounds, and the distance, are unchecked. About a fifth of the library was added after this comparison: most of its magnets, ordered alloys and semimetals, every crystal of over 24 atoms, and those with Pr, Nd or a noble gas.", "properties": {"work of separation": {"bar": "missed, with an error in a change of 1.18 J/m², against a bar of 0.45 and 1.44 for predicting no change", "least_change_taken_as_resolved": "1.45 J/m²"}, "contact potential": {"bar": "missed, with an error in a change of 0.41 eV, against a bar of 0.30 and 0.82 for predicting no change", "least_change_taken_as_resolved": "0.45 eV"}}}, "warnings": ["Nothing tests how far the two crystals would react in time, or whether this interface could be grown. Other faces, endings or oxygen contents can give very different values."], "caution": "Some of these results are doubtful; see the notes after them.", "substrate": {"formula": "Sb2Te", "space_group": "P-3m1", "lattice_lengths_A": [4.316, 4.316, 17.768], "face": "(0001)", "cells_in_the_ending": 1, "outer_planes_before_relaxing": "Sb, Sb at 1.5 Å", "on_the_relaxed_bare_face": "each element's outermost atom lies at a depth of 0.0 Å for Sb and 7.9 Å for Te", "bare_work_function_eV": 4.34}, "film": {"formula": "PdTe", "space_group": "P6_3/mmc", "lattice_lengths_A": [4.17, 4.17, 5.708], "face": "(10-10)", "cells_in_the_ending": 1, "outer_planes_before_relaxing": "Te, Pd₂ at 1.2 Å, Te at 2.4 Å", "on_the_relaxed_bare_face": "each element's outermost atom lies at a depth of 0.0 Å for Te and 1.1 Å for Pd", "note": "The lattice lengths are the unstrained crystal's, and the bare levels the strained film's.", "bare_work_function_eV": 4.98}, "fit": "4 cells of PdTe(10-10) on 6 of Sb₂Te(0001), with [1-210] along [11-20], in 96.8 Å² and 118 atoms; the film is strained by +3.5% and −1.8% in the plane and −1.4% along its normal", "values": {"work_of_separation_J_per_m2": 0.43, "shortest_distance_across_A": 3.09, "contact_potential_eV": 0.65}, "standard_errors": {"contact_potential_eV": 0.07}, "definitions": {"work_of_separation_J_per_m2": "The energy to part the interface into two relaxed slabs, with the film still strained.", "shortest_distance_across_A": "The shortest distance between an atom of the substrate and one of the film.", "contact_potential_eV": "The film's work function less the substrate's, on the bare faces that join.", "standard_errors": "Rough allowances for tied endings, a field in a slab, charge in r²SCAN's bands or a semimetal's gap on the k-mesh. They aren't statistical, and leave out the method's own error."}, "search": ["the learned potential PET-MAD, with D3's dispersion, relaxed 32 placings of 2 pairs of endings, and has a work of separation of 0.46 J/m² for this one", "Sb₂Te ends, before relaxing and in one cell of its face, in Sb, Sb at 1.5 Å", "PdTe ends, before relaxing and in one cell of its face, in Te, Pd₂ at 1.2 Å, Te at 2.4 Å"], "other_endings": ["in the same DFT with Sb₂Te ending in Te, Sb at 1.7 Å, which ranks 0.10 J/m² behind: contact potential +0.57 eV and work of separation 0.33 J/m², with a bare work function of 4.41 eV for Sb₂Te and Te–Te nearest across (its joined cell's furthest atom, of Te, moved 0.29 Å)"], "bonding": "shortest distance across 3.09 Å (Te–Sb, the film's atom first); contacts within 1.17 times their covalent radii and 0.7 Å of both atoms' shortest: Te–Sb 4.1 per nm² at 3.09–3.17 Å", "structure": {"cell_A": [[4.316, 0.0, 0.0], [0.0, 22.425, 0.0], [0.0, 0.0, 44.8]], "symbols": "Te Sb Te Sb Te Sb Sb Sb Sb Te Sb Te Sb Te Sb Sb Sb Sb Te Sb Te Sb Te Sb Sb Sb Sb Te Sb Te Sb Te Sb Sb Sb Sb Te Sb Te Sb Te Sb Sb Sb Sb Te Sb Te Sb Te Sb Sb Sb Sb Te Pd Pd Te Te Pd Pd Te Te Pd Pd Te Te Pd Pd Te Te Pd Pd Te Te Pd Pd Te Te Pd Pd Te Te Pd Pd Te Te Pd Pd Te Te Pd Pd Te Te Pd Pd Te Te Pd Pd Te Te Pd Pd Te Te Pd Pd Te Te Pd Pd Te Te Pd Pd Te", "substrate_atoms": 54, "positions_from_the_learned_potential_A": [[0.0, 2.49, 7.2], [2.16, 1.25, 8.88], [0.0, 0.0, 10.84], [0.0, 2.49, 12.76], [2.16, 1.25, 14.45], [0.0, 0.0, 17.0], [4.3, 2.49, 18.52], [2.25, 1.3, 20.72], [0.06, 22.4, 22.18], [2.16, 6.23, 7.2], [0.0, 4.99, 8.88], [2.16, 3.74, 10.84], [2.16, 6.23, 12.76], [4.32, 4.98, 14.45], [2.16, 3.74, 17.0], [2.17, 6.23, 18.53], [0.09, 4.96, 20.88], [2.23, 3.71, 22.44], [0.0, 9.97, 7.2], [2.16, 8.73, 8.88], [0.0, 7.48, 10.84], [0.0, 9.97, 12.76], [2.16, 8.72, 14.45], [0.0, 7.48, 17.0], [4.31, 9.98, 18.51], [2.31, 8.69, 20.73], [0.15, 7.52, 22.32], [2.16, 13.71, 7.2], [0.0, 12.46, 8.88], [2.16, 11.21, 10.84], [2.16, 13.7, 12.76], [4.32, 12.46, 14.45], [2.16, 11.21, 17.0], [2.17, 13.7, 18.52], [4.21, 12.5, 20.72], [2.08, 11.2, 22.2], [0.0, 17.44, 7.2], [2.16, 16.2, 8.88], [0.0, 14.95, 10.84], [0.0, 17.44, 12.76], [2.16, 16.2, 14.45], [0.0, 14.95, 17.0], [4.31, 17.45, 18.54], [2.07, 16.16, 20.9], [4.24, 14.9, 22.45], [2.16, 21.18, 7.2], [0.0, 19.94, 8.88], [2.16, 18.69, 10.84], [2.16, 21.18, 12.76], [0.0, 19.93, 14.45], [2.16, 18.69, 17.0], [2.16, 21.18, 18.52], [4.15, 19.87, 20.75], [1.99, 18.71, 22.35], [1.19, 14.74, 37.6], [3.34, 16.13, 36.45], [3.35, 13.35, 36.45], [1.19, 11.93, 35.46], [3.34, 14.74, 34.07], [1.18, 16.15, 32.98], [1.18, 13.33, 32.98], [3.34, 11.94, 31.81], [1.18, 14.75, 30.59], [3.42, 16.16, 29.4], [3.37, 13.36, 29.44], [1.24, 11.94, 28.35], [3.64, 14.78, 26.98], [1.58, 16.17, 25.89], [1.46, 13.36, 26.0], [3.56, 12.01, 24.85], [1.19, 9.13, 37.6], [3.34, 10.52, 36.45], [3.35, 7.74, 36.45], [1.19, 6.33, 35.46], [3.34, 9.14, 34.07], [1.18, 10.55, 32.98], [1.18, 7.73, 32.98], [3.34, 6.34, 31.81], [1.18, 9.14, 30.59], [3.38, 10.54, 29.41], [3.29, 7.76, 29.42], [1.09, 6.37, 28.31], [3.39, 9.14, 26.94], [1.29, 10.56, 25.96], [1.18, 7.75, 25.95], [2.92, 6.16, 24.73], [1.19, 3.52, 37.6], [3.34, 4.91, 36.45], [3.35, 2.13, 36.45], [1.19, 0.72, 35.46], [3.34, 3.53, 34.07], [1.18, 4.94, 32.98], [1.18, 2.12, 32.98], [3.34, 0.73, 31.81], [1.18, 3.53, 30.59], [3.27, 4.94, 29.41], [3.3, 2.14, 29.43], [1.11, 0.72, 28.34], [3.02, 3.57, 26.99], [0.77, 4.96, 25.9], [0.89, 2.15, 26.01], [3.12, 0.82, 24.86], [1.19, 20.34, 37.6], [3.34, 21.73, 36.45], [3.35, 18.95, 36.45], [1.19, 17.54, 35.46], [3.34, 20.35, 34.07], [1.18, 21.76, 32.98], [1.18, 18.94, 32.98], [3.34, 17.55, 31.81], [1.18, 20.35, 30.59], [3.29, 21.74, 29.41], [3.39, 18.97, 29.41], [1.27, 17.59, 28.29], [3.33, 20.34, 26.93], [1.11, 21.77, 25.95], [1.23, 18.96, 25.91], [3.73, 17.39, 24.72]], "relaxed_positions_A": [[0.0, 2.49, 7.2], [2.16, 1.25, 8.88], [0.0, 0.0, 10.84], [0.0, 2.49, 12.76], [2.16, 1.25, 14.45], [0.0, 0.0, 17.0], [4.3, 2.49, 18.52], [2.25, 1.3, 20.78], [0.06, 22.37, 22.22], [2.16, 6.23, 7.2], [0.0, 4.99, 8.88], [2.16, 3.74, 10.84], [2.16, 6.23, 12.76], [4.32, 4.98, 14.45], [2.16, 3.74, 17.0], [2.16, 6.23, 18.53], [0.09, 4.95, 21.0], [2.23, 3.68, 22.54], [0.0, 9.97, 7.2], [2.16, 8.73, 8.88], [0.0, 7.48, 10.84], [0.0, 9.97, 12.76], [2.16, 8.72, 14.45], [0.0, 7.48, 17.0], [4.3, 9.97, 18.54], [2.34, 8.66, 20.79], [0.15, 7.52, 22.41], [2.16, 13.71, 7.2], [0.0, 12.46, 8.88], [2.16, 11.21, 10.84], [2.16, 13.7, 12.76], [4.32, 12.46, 14.45], [2.16, 11.21, 17.0], [2.17, 13.7, 18.53], [4.24, 12.51, 20.78], [2.11, 11.18, 22.24], [0.0, 17.44, 7.2], [2.16, 16.2, 8.88], [0.0, 14.95, 10.84], [0.0, 17.44, 12.76], [2.16, 16.2, 14.45], [0.0, 14.95, 17.0], [4.32, 17.44, 18.54], [2.08, 16.16, 21.01], [4.25, 14.89, 22.54], [2.16, 21.18, 7.2], [0.0, 19.94, 8.88], [2.16, 18.69, 10.84], [2.16, 21.18, 12.76], [0.0, 19.93, 14.45], [2.16, 18.69, 17.0], [2.17, 21.18, 18.54], [4.16, 19.83, 20.79], [2.02, 18.72, 22.44], [1.18, 14.75, 37.64], [3.34, 16.14, 36.49], [3.35, 13.36, 36.48], [1.18, 11.95, 35.5], [3.34, 14.76, 34.11], [1.17, 16.17, 33.02], [1.18, 13.35, 33.02], [3.34, 11.96, 31.84], [1.18, 14.76, 30.62], [3.37, 16.16, 29.45], [3.36, 13.37, 29.45], [1.23, 11.95, 28.39], [3.63, 14.78, 27.02], [1.55, 16.18, 25.94], [1.45, 13.36, 26.02], [3.55, 12.02, 24.91], [1.18, 9.15, 37.64], [3.34, 10.53, 36.49], [3.35, 7.76, 36.48], [1.18, 6.34, 35.5], [3.34, 9.15, 34.11], [1.17, 10.56, 33.02], [1.18, 7.74, 33.02], [3.34, 6.35, 31.84], [1.18, 9.15, 30.62], [3.37, 10.55, 29.43], [3.31, 7.75, 29.42], [1.13, 6.36, 28.37], [3.45, 9.13, 26.98], [1.31, 10.56, 26.02], [1.31, 7.75, 26.03], [2.95, 6.12, 24.77], [1.18, 3.54, 37.64], [3.34, 4.93, 36.49], [3.35, 2.15, 36.48], [1.18, 0.74, 35.5], [3.34, 3.54, 34.11], [1.17, 4.95, 33.02], [1.18, 2.14, 33.02], [3.34, 0.74, 31.84], [1.18, 3.55, 30.62], [3.3, 4.94, 29.45], [3.31, 2.15, 29.45], [1.13, 0.72, 28.39], [3.02, 3.56, 27.02], [0.77, 4.97, 25.95], [0.89, 2.15, 26.02], [3.11, 0.83, 24.9], [1.18, 20.36, 37.64], [3.34, 21.75, 36.49], [3.35, 18.97, 36.48], [1.18, 17.56, 35.5], [3.34, 20.36, 34.11], [1.17, 21.77, 33.02], [1.18, 18.96, 33.02], [3.34, 17.56, 31.84], [1.18, 20.37, 30.62], [3.31, 21.76, 29.43], [3.36, 18.96, 29.42], [1.22, 17.58, 28.35], [3.24, 20.34, 26.97], [1.07, 21.77, 26.01], [1.07, 18.97, 25.99], [3.69, 17.34, 24.75]], "largest_force_eV_per_A": 0.029}, "notes_on_the_results": {"warnings": ["Sb₂Te has few states at its Fermi level, which its faces, strain or doping can therefore move, and it's calculated without spin–orbit coupling. On this k-mesh its slab shows a gap of 0.14 eV, within which that level is unsure, and the standard errors allow half of it."]}, "run_times": ["structure search with the learned potential PET-MAD and D3 (118 atoms): 210 s on 16 vCPUs (AMD EPYC).", "r²SCAN+rVV10 relaxation of a slab in our DFT code, 5 runs (54 to 118 atoms): 57 to 807 s each on 16 vCPUs (AMD EPYC, Intel Xeon).", "r²SCAN+rVV10 single point of a slab in our DFT code, 2 runs (118 atoms): 574 to 937 s each on 60 vCPUs (Intel Xeon).", "r²SCAN+rVV10 single point of a slab in our DFT code, 3 runs (54 to 64 atoms): 164 to 381 s each on 16 vCPUs (AMD EPYC)."]}